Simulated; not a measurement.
{"formula": "Zn5In2S8", "space_group": "I-4m2", "property": "Seebeck coefficient against doping and temperature", "of": {"carriers": "electrons"}, "method": {"name": "Boltzmann equation at a constant relaxation time, on r²SCAN's bands with spin–orbit coupling", "program": "The DFT code and BoltzTraP2 26.3.1", "known_error": "In our only tests with gaps over 1 eV in r²SCAN, on three oxides and TiCoSb, whose gaps reach 2.2 eV, it fell short of all 14 measured coefficients, typically by a third."}, "notes": ["BoltzTraP2 interpolated the bands from 99 k-points that symmetry leaves distinct, and misses further points near the edges by about 1 meV.", "Each mass is that of one parabolic band with as many electrons and the same conductivity or Seebeck coefficient.", "The values without an axis are for grains of all orientations side by side.", "While one sign of carrier conducts, the coefficient depends on how the relaxation time changes with energy, and not on its length. The second set of values has scattering in proportion to the density of states, which in doped crystals missed measurements by more, nearly always falling short, and sometimes had the wrong sign.", "Doping only moves the Fermi level in the static crystal's bands, which is crude at 10²¹ per cm³. Phonon drag and polarons are left out, and whether the crystal can be so doped or so heated isn't calculated.", "The remaining notes are on the crystal's structure and ground state.", "The gap in r²SCAN is typically 20 to 30% too narrow, by our tests."], "caution": "Some of these results are doubtful; see the notes after them.", "structure": {"cell": {"a": 7.689, "c": 10.97}, "sites": [["Zn", "2a", 0, 0, 0], ["Zn", "8h", 0.2386, 0.7386, 0.25], ["In", "4f", 0, 0.5, 0.0112], ["S", "8i", 0.2282, 0, 0.6255], ["S", "8i", 0.2428, 0, 0.1299]], "relaxed_in": "r²SCAN", "starting_structure": "a calculated one, made by putting other elements into a structure from the Materials Project or the Crystallography Open Database and relaxing it with the learned potential PET-OMat"}, "values": {"net_doping_per_cm3": [1e+18, 1e+19, 1e+20, 1e+21], "seebeck_coefficient_microvolt_per_K": {"300 K": [-290, -118, -32, null], "600 K": [-381, -193, -64, null], "900 K": [-438, -246, -97, null]}, "seebeck_coefficient_with_scattering_by_density_of_states_microvolt_per_K": {"300 K": [-239, -80, -11, null], "600 K": [-326, -143, -24, null], "900 K": [-377, -187, -39, null]}, "seebeck_coefficient_by_axis_microvolt_per_K": {"a": {"300 K": [-290, -118, -32, null], "600 K": [-381, -194, -64, null], "900 K": [-438, -246, -97, null]}, "c": {"300 K": [-290, -118, -32, null], "600 K": [-381, -193, -64, null], "900 K": [-438, -246, -97, null]}}, "conductivity_over_relaxation_time_1e18_per_ohm_m_s": {"300 K": [0.13, 1.3, 10, null], "600 K": [0.12, 1.2, 9.8, null], "900 K": [0.12, 1.1, 9.5, null]}, "conductivity_over_relaxation_time_by_axis_1e18_per_ohm_m_s": {"a": {"300 K": [0.13, 1.3, 10, null], "600 K": [0.12, 1.2, 9.8, null], "900 K": [0.12, 1.1, 9.4, null]}, "c": {"300 K": [0.13, 1.3, 10, null], "600 K": [0.12, 1.2, 9.8, null], "900 K": [0.12, 1.1, 9.5, null]}}, "fermi_level_above_the_conduction_band_bottom_eV": {"300 K": [-0.02, 0.07, 0.33, null], "600 K": [-0.1, 0.04, 0.32, null], "900 K": [-0.2, 0.0, 0.3, null]}, "conductivity_mass_in_electron_masses": {"300 K": [0.21, 0.22, 0.28, null], "600 K": [0.23, 0.23, 0.29, null], "900 K": [0.24, 0.25, 0.3, null]}, "seebeck_mass_in_electron_masses": {"300 K": [0.2, 0.21, 0.23, null], "600 K": [0.21, 0.21, 0.24, null], "900 K": [0.22, 0.22, 0.25, null]}, "highest_power_factor_over_relaxation_time_1e10_W_per_m_K2_s": {"300 K": 1.8, "600 K": 4.9, "900 K": 10}, "doping_at_that_power_factor_per_cm3": {"300 K": 8e+18, "600 K": 2e+19, "900 K": 2e+20}, "seebeck_coefficient_at_that_power_factor_microvolt_per_K": {"300 K": -133, "600 K": -137, "900 K": -72}, "with_a_coefficient_of_at_least_100_microvolt_per_K": {"highest_power_factor_over_relaxation_time_1e10_W_per_m_K2_s": {"900 K": 9.0}, "doping_at_that_power_factor_per_cm3": {"900 K": 6e+19}, "seebeck_coefficient_at_that_power_factor_microvolt_per_K": {"900 K": -126}}, "gap_of_these_bands_eV": 2.0}, "ground_state": {"method": "r²SCAN", "program": "dft", "energy_above_hull_meV_per_atom": 27, "magnetic_order": "none"}, "notes_on_the_results": {"notes": ["The bands have a gap of 2.00 eV, against a gap of 2.01 eV without spin–orbit coupling.", "Within 0.3 eV of their bottom, the conduction bands have minima at Γ (one valley).", "A null Seebeck coefficient at one doping is where the Fermi level would lie over 0.5 eV beyond the gap, which wasn't calculated.", "The highest power factor is sought among the dopings of 10¹⁷ to 10²¹ per cm³ that give the coefficient the carriers' own sign, and leave the Fermi level within 0.5 eV of the gap. At 900 K it is still rising at one of those limits. At 900 K its coefficient is under 100 μV/K in size, so the carriers' own conduction of heat would leave a poor thermoelectric."]}, "run_times": {"this_property": ["r²SCAN+SOC single point with band energies, 3 runs (15 atoms, 3×3×3 k-mesh): from 16 s (bands at 18 k-points) to 41 s (bands at 60 k-points) on 16 vCPUs, summing to 97 s.", "BoltzTraP2, band interpolation and Boltzmann transport (15 atoms, 22 bands, 99 irreducible k-points): 5 s on 4 vCPUs (AMD EPYC).", "BoltzTraP2, band interpolation and search for valleys (15 atoms, 22 bands, 99 irreducible k-points): 3 s on 4 vCPUs (AMD EPYC).", "Together these used 26 vCPU-minutes."]}}